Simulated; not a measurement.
{"formula": "SrMoF6", "space_group": "P-1", "property": "lattice thermal conductivity", "of": {"temperature_K": 600}, "method": {"name": "the phonons' Boltzmann equation with three-phonon, four-phonon and isotope scattering but none by spins, and wave-like tunnelling between branches, on forces from r²SCAN+U", "program": "The DFT code, phono3py 4.13 and FourPhonon 1.3, with our own scripts for the force constants", "known_error": "In our tests near 300 K, some in PBEsol, crystals that were too anharmonic for this method or had imaginary modes came out at 0.3 to 4 times the measured value."}, "notes": ["The crystal is taken as perfectly ordered, and any mixing of its elements on one kind of site, as in a solid solution, would usually lower the conductivity, and greatly if their masses differ widely.", "The forces are those of the antiferromagnetic state that was calculated, at 0 K. Heat that the spins carry is left out, and so is their scattering of phonons. That scattering would lower the lattice's part, above all where the spins are disordered. In our test at 300 K, MnF₂, MnO and MnTe, and NiO and Fe₂O₃ with a U, came out at 0.7 to 1.4 times their measured conductivities, but Cr₂O₃ at 3.4 times.", "An element's sites are numbered in the order in which the structure lists them.", "Wavevectors q are in the reciprocal axes of the conventional cell.", "The remaining notes are on the crystal's structure and ground state.", "The gap in r²SCAN+U may be too narrow, but a U on Mo or W can also open a gap in a crystal that is really a metal.", "r²SCAN+U can choose the wrong magnetic order, or give one to a crystal that really has none.", "With a U, an order of the d orbitals can distort a crystal far more than it really does."], "caution": "Some of these results are doubtful; see the notes after them.", "values": {"conductivity_W_per_m_K": null}, "structure": {"cell": {"a": 4.583, "b": 4.828, "c": 4.863, "alpha": 96.38, "beta": 97, "gamma": 97.85}, "sites": [["Sr", "1a", 0, 0, 0], ["Mo", "1h", 0.5, 0.5, 0.5], ["F", "2i", 0.1519, 0.5666, 0.2608], ["F", "2i", 0.2615, 0.1578, 0.5692], ["F", "2i", 0.4443, 0.7484, 0.8455]], "relaxed_in": "r²SCAN+U (U = 2.7 eV on Mo)", "starting_structure": "a guess, made by putting other elements into another crystal's structure, and relaxing or resizing it with learned potentials"}, "ground_state": {"method": "r²SCAN+U", "program": "dft", "energy_above_hull_meV_per_atom": 0, "magnetic_order": "antiferromagnetic"}, "notes_on_the_results": {"notes": ["Those differ slightly, which adds to the error of any difference between the runs, and can by itself fail a check.", "The conductivity isn't settled, since at 600 K the calculated widths of its phonons are on average 18.7% of their frequencies, counting none as over 100%, and we trust this perturbation theory only up to 8%. The fitted force constants give no imaginary phonon.", "The solution itself came to 1.04 W/(m K), as a mean over directions. That and the figures below may be far off, and count as no values. In our tests, crystals that were too anharmonic mostly came out at 0.4 to 0.9 times their measured conductivities, but CuI at 4 times. The force constants were fitted to the forces in 86 randomly displaced supercells, with Born charges found by perturbation theory with PBEsol+U, on the crystal as relaxed in that, with a U of 4.38 eV on Mo.", "By direction, the solution came to 1.07 W/(m K) along a, 1.03 along b and 0.98 along c, and its principal values are 0.95, 1.01 and 1.15. The lowest lies 37° from c.", "The heat capacity is 3.02 MJ/(m³ K). In displacements as large as classical thermal motion's, the cubic forces are 28% of the harmonic ones. The strongest bonds set that figure, which says little of a loosely held atom. Over all the modes, most of which carry little heat, the phonons' widths are on average 18.7% of their frequencies. Four-phonon collisions make 22% of the scattering of those that carry the heat.", "Half of the heat is carried by phonons below 84 cm⁻¹, and nine tenths below 520, in a spectrum that reaches 657 and whose widest gap runs from 331 to 415. Half is carried by free paths of over 0.52 nm, in modes that hold 5.2% of the heat capacity. Half is carried by phonons that are faster than 2.1 km/s, and half by those that live longer than 0.27 ps. These medians follow whichever modes still carry the heat, so more scattering can raise them.", "By frequency, in steps of 100 cm⁻¹ from zero, the shares of the heat are 56, 14, 10, 1, 5 and 10%, with 3% above 600. By branch, counted from the lowest at each wavevector, the first 6 carry 14, 19, 17, 5, 4 and 2%, and the other 18 together 38%.", "These are the 8 modes with the largest shares of the heat on this mesh of 1,331 wavevectors, each with its number of equivalent wavevectors, its frequency, speed and lifetime, and their joint share: branch 3 at q = (0, 1/11, 0), ×2, 26 cm⁻¹, 4.7 km/s, 3.6 ps, 1.9%; branch 3 at q = (0, 0, 1/11), ×2, 24 cm⁻¹, 3.8 km/s, 4.0 ps, 1.4%; branch 2 at q = (0, 0, 1/11), ×2, 19 cm⁻¹, 3.4 km/s, 4.4 ps, 1.2%; branch 3 at q = (1/11, 0, 0), ×2, 29 cm⁻¹, 4.6 km/s, 2.1 ps, 1.2%; branch 2 at q = (0, 1/11, 0), ×2, 19 cm⁻¹, 3.1 km/s, 3.1 ps, 0.7%; branch 2 at q = (1/11, 0, 0), ×2, 19 cm⁻¹, 2.8 km/s, 3.4 ps, 0.7%; branch 3 at q = (0, 1/11, 1/11), ×2, 45 cm⁻¹, 4.7 km/s, 1.4 ps, 0.6%; branch 1 at q = (0, 1/11, −1/11), ×2, 8 cm⁻¹, 2.9 km/s, 2.7 ps, 0.5%. The modes nearest Γ also stand for the longer waves that the mesh misses, so their shares, and those of the lowest frequencies, depend on the mesh. The four-phonon rates are sampled at random, so the lifetime and share of a mode that is scattered mostly that way can be far off.", "It would be 14% higher without four-phonon scattering, the same with one isotope of each element, and the same by relaxation times, which treat every collision as resisting the flow. Tunnelling between modes gives 58% of it, or 0.60 W/(m K), which is left out of the shares of the heat above. Our own correction for the longest sound waves, which phono3py's mesh samples poorly, gives 3% of the conductivity. In grains of 100 nm, whose walls scatter every phonon, it is 1.03 W/(m K), or 99% as much. That includes 0.60 W/(m K) of tunnelling, which was calculated again with the walls' scattering added to the modes' widths. Of the heat in those grains, tunnelling aside, half is carried below 87 cm⁻¹ and nine tenths below 522, and the lowest three branches carry 49%. With tunnelling, the conductivity within such a grain is 1.06 W/(m K) along a, 1.02 along b and 0.97 along c. Tunnelling isn't calculated again for the mean values without four-phonon scattering and with one isotope of each element, but is held at 0.60 W/(m K).", "By the fitted force constants, the lowest optical mode at Γ is 87 cm⁻¹, moving the atoms mostly along b, with 67% of its kinetic energy on Sr and 25% on F (12% on F1); and the lowest mode of the waves that double the cell, at q = (0, 1/2, 1/2), is 55 cm⁻¹, with 59% of its kinetic energy on Sr, 21% on Mo and 20% on F (15% on F3). A mode can be low because its atoms are heavy, so these shares needn't show which atom is held most loosely.", "At 600 K its phonons are strongly damped. Heat then also shifts their frequencies, which is left out, and can change the value by a third or more.", "A separate calculation of its harmonic spectrum, by frozen waves, found no imaginary mode at its own wavevectors.", "The remaining notes are on the crystal's structure and ground state.", "The crystal's relaxation began in space group R-3m with 8 atoms in the primitive cell, and didn't keep that symmetry."]}, "run_times": {"this_property": ["Drawing of randomly displaced supercells: 2 s on 4 vCPUs (AMD EPYC).", "r²SCAN+U single point, 77 runs (spin-polarised): from 21 s (64 atoms, 4 k-points) to 6.7 min (80 atoms, 9 k-points) on 16 vCPUs, summing to 96 min.", "r²SCAN+U single point, 12 runs (spin-polarised): from 62 s to 2.9 min (both of those: 64 atoms, 2 k-points) on 4 vCPUs (Intel Xeon), summing to 23 min.", "r²SCAN+U single point (80 atoms, 4 k-points, spin-polarised): 37 min on 16 vCPUs (Intel Xeon).", "PBEsol+U single point, 4 runs (16 atoms, spin-polarised): from 13 s (24 k-points, light settings) to 25 s (48 k-points) on 4 vCPUs (Intel Xeon), summing to 74 s.", "PBEsol+U single point (16 atoms, 168 k-points, spin-polarised): 17 s on 16 vCPUs (Intel Xeon).", "PBEsol+U search for the lowest filling of the orbitals, 2 runs (16 atoms, spin-polarised, light settings): 25 s (18 k-points) and 53 s (12 k-points) on 4 vCPUs (Intel Xeon).", "PBEsol+U relaxation, 2 runs (16 atoms, 48 k-points, spin-polarised): 6 s (2 steps) and 25 s (18 steps) on 16 vCPUs.", "PBEsol+U single point with band energies, 2 runs (16 atoms, 168 k-points, spin-polarised): 25 s (bands at 60 k-points) and 43 s (bands at 180 k-points) on 16 vCPUs (Intel Xeon).", "PBEsol+U DFPT permittivity and Born charges with their ground state (16 atoms, 60 k-points, further k-points of its own for the field's response, spin-polarised): 41 s on 16 vCPUs (Intel Xeon).", "phono3py and FourPhonon, phonon Boltzmann transport with three-phonon scattering and randomly sampled four-phonon processes, after a fit of force constants to given forces (8 atoms, 1,331 three-phonon q-points): 12 min on 16 vCPUs (AMD EPYC).", "Together these used 41 vCPU-hours."]}}